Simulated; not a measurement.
{"formula": "Rb2KV2F7", "space_group": "I4/mmm", "property": "electric field gradients and quadrupole couplings", "method": {"name": "r²SCAN+U (U = 1 eV on V)", "program": "dft", "known_error": "In our tests on 74 crystals, none a known magnet or with a U, 83 quadrupole couplings lay typically 10% from the measured ones, but small ones can be far off, and in four salts with nearly degenerate d orbitals Fe's Mössbauer splittings were mostly 1.6 to 3 times too large."}, "notes": ["The gradients are for atoms at rest. Vzz is the tensor's principal value of largest size. A coupling is the size of eQVzz/h, for the isotope's tabulated quadrupole moment Q (Stone, IAEA, INDC(NDS)-0833, 2021). A site's number counts its element's sites in the structure's order.", "The gradients are those of the magnetic state, whose order, uneven filling of the orbitals or slight distortion can give a site a gradient or an asymmetry that the structure's symmetry forbids. Where it makes a site's atoms differ, the largest is given. An NQR line leaves out the hyperfine field of that order, which would split it.", "The remaining notes are on the crystal's structure and ground state.", "In our tests on five chlorides and bromides, the gap in r²SCAN with a U was up to 1.5 eV too narrow. We have tested no fluoride, whose gap may be several eV too narrow.", "r²SCAN+U can choose the wrong magnetic order, or give one to a crystal that really has none."], "values": {"sites": {"Rb": {"Vzz_1e21_V_per_m2": -0.97, "asymmetry": 0.0, "isotope": "87Rb", "quadrupole_coupling_size_MHz": 3.13, "highest_NQR_line_MHz": 1.57}, "K": {"Vzz_1e21_V_per_m2": 0.174, "asymmetry": 0.0, "isotope": "39K", "quadrupole_coupling_size_MHz": 0.254, "highest_NQR_line_MHz": 0.127}, "V": {"Vzz_1e21_V_per_m2": -0.79, "asymmetry": 0.0, "Vzz_axis": "along c (towards a neighbouring F)", "isotope": "51V", "quadrupole_coupling_size_MHz": 0.996, "highest_NQR_line_MHz": 0.213}, "F1": {"Vzz_1e21_V_per_m2": 6.93, "asymmetry": 0.0}, "F2": {"Vzz_1e21_V_per_m2": 3.76, "asymmetry": 0.0}, "F3": {"Vzz_1e21_V_per_m2": 6.99, "asymmetry": 0.03}}}, "structure": {"cell": {"a": 4.159, "c": 22.058}, "sites": [["Rb", "4e", 0, 0, 0.1846], ["K", "2a", 0, 0, 0], ["V", "4e", 0, 0, 0.406], ["F", "2b", 0, 0, 0.5], ["F", "4e", 0, 0, 0.3115], ["F", "8g", 0, 0.5, 0.0918]], "relaxed_in": "r²SCAN+U (U = 1 eV on V)", "starting_structure": "a calculated one from the Alexandria database"}, "ground_state": {"method": "r²SCAN+U", "program": "dft", "energy_above_hull_meV_per_atom": 2, "magnetic_order": "antiferromagnetic"}, "notes_on_the_results": {"notes": ["By Löwdin's projections, V's d orbitals hold 3.52 electrons, and dxy + dx²−y² − (dxz + dyz)/2 − dz² is −0.01, with z along the axis of Vzz. These counts move charge from anions to cations, so they compare only between sites with like neighbours, and to about 0.03 electron. A positive imbalance makes Vzz more positive, but uneven p orbitals, which aren't counted, often outweigh it."]}, "run_times": {"this_property": ["r²SCAN+U single point with electric field gradients (24 atoms, 100 k-points, spin-polarised): 54 s on 16 vCPUs (Intel Xeon).", "r²SCAN+U single point (24 atoms, 100 k-points, spin-polarised): 49 s on 16 vCPUs (Intel Xeon).", "Together these used 27 vCPU-minutes."]}}